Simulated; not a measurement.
{"formula": "Tl3CuMn2Cl9", "space_group": "C2/m", "property": "refractive index and optical absorption", "method": {"name": "r²SCAN+U by independent particles, moved to HSE06's gap, without excitons, local fields, phonons or spin–orbit coupling", "program": "dft", "known_error": "We have no test on magnets, and in our tests on 54 other crystals with direct gaps over 1.2 eV, it missed the refractive index measured below the gap by 3% on average."}, "notes": ["HSE06 can hold up moments and open a false gap in a compound that is really a metal, as many with one d electron or a mixed valence are.", "The onsets share the error of HSE06's gap. In our tests on 44 magnetic insulators of 3d metals, HSE06 missed the measured gap, mostly an edge of absorption, by 0.7 eV on average, and was usually too wide.", "The remaining notes are on the crystal's structure and ground state.", "r²SCAN binds monovalent Cu in halides too weakly against divalent Cu and the metal, by 0.3 to 0.5 eV for each Cu atom in our tests against measurement. So it makes the real CuCl, CuBr and CuI unstable, and halides with less Cu too stable.", "r²SCAN+U can choose the wrong magnetic order, or give one to a crystal that really has none."], "caution": "Some of these results are doubtful; see the notes after them.", "structure": {"cell": {"a": 12.395, "b": 6.926, "c": 8.608, "beta": 92.08}, "sites": [["Tl", "2a", 0, 0, 0], ["Tl", "4i", 0.3283, 0, 0.6676], ["Cu", "2c", 0, 0, 0.5], ["Mn", "4i", 0.3386, 0, 0.1722], ["Cl", "2b", 0, 0.5, 0], ["Cl", "4e", 0.25, 0.25, 0], ["Cl", "4i", 0.1885, 0, 0.3452], ["Cl", "8j", 0.067, 0.2381, 0.6685]], "relaxed_in": "r²SCAN+U (U = 1.7 eV on Mn)", "starting_structure": "a calculated one from the Alexandria database"}, "values": {"refractive_index_at_long_wavelengths": 2.17, "electronic_permittivity": 4.7, "refractive_index_at_589_nm": 2.73, "refractive_index_at_589_nm_by_polarisation": {"at 13° from c": 2.0, "at 10° from a": 2.32, "along b": 3.62}, "birefringence_at_long_wavelengths": 0.239, "birefringence_at_589_nm": 1.613, "abbe_number": null, "onset_of_direct_absorption_at_1_per_μm_eV": 1.53, "onset_above_band_gap_eV": 0.0, "onset_of_direct_absorption_at_10_per_μm_eV": 2.09, "direct_absorption_at_589_nm_per_μm": 12, "efficiency_of_an_ideal_solar_cell_0.5_μm_thick_by_direct_absorption_percent": 31.4}, "ground_state": {"method": "r²SCAN+U", "program": "dft", "energy_above_hull_meV_per_atom": 19, "magnetic_order": "antiferromagnetic"}, "notes_on_the_results": {"notes": ["Every transition is moved up by 1.07 eV, which makes the least direct gap 1.53 eV, as in HSE06. That is also its band gap.", "The transition across r²SCAN+U's least direct gap is weak: its Kane energy 2|p|²/m is 0.37 eV, as a mean over polarisations. No transition at that point up to 3.0 eV higher has a mean Kane energy of 1 eV.", "Some polarisation reaches 1 per μm at 1.53 eV, and at 1.75 eV all of them do, a spread of 0.22 eV. The first polarisation lies at 27° from c and the last along b, 90° apart.", "Up to 9 eV, the mean ε₂, smoothed by 0.1 eV, has peaks of 3.4 at 2.2 eV and 7.2 at 6.9 eV.", "Light of 589 nm lies above the direct gap, so the index there is the real part of a complex one, which we haven't tested and which can change fast with the wavelength. The mean index doesn't rise from 656 nm to 486, where it is 2.35 and 1.90, so it has no Abbe number.", "Sunlight (AM1.5G) offers 28.0 mA/cm² above the band gap of 1.53 eV, of which a film 500 nm thick on a mirror, with no reflection at its front, absorbs 27.7. With only the radiative loss of a perfect absorber with that gap, a film's efficiency would be 31.4%. That is as uncertain as the absorption near the edge.", "The shift exceeds the gap that it corrects, so the strength of the absorption near the edge is uncertain. Where that absorption is strong, the index is uncertain too, even at long wavelengths. In a magnet one shift for all transitions is crude, and those within an ion's own shell, which colour many such crystals, are missing. If p, d or f levels of Tl form a band edge, spin–orbit coupling mixes them, which can brighten a weak or forbidden transition, though not one that parity forbids, and can shrink the spread between polarisations.", "The remaining notes are on the crystal's structure and ground state.", "The crystal's relaxation began in space group P-3m1 with 15 atoms in the primitive cell, and didn't keep that symmetry.", "Against the structure on which the magnetic orders were first compared, the lowest one's relaxation strains the crystal by up to 3.3% and shifts atoms by up to 0.30 Å.", "The ground state's band edges weren't searched for again with spin–orbit coupling, so its gap with that may be too wide.", "The crystal has moments on Cu, which has no U, and in our tests on such compounds the gap in r²SCAN+U was typically a third of HSE06's."]}, "run_times": {"this_property": ["HSE06 single point with band energies (30 atoms, 12 k-points, bands at 7 k-points, spin-polarised): 65 s on 32 vCPUs (Intel Xeon).", "r²SCAN+U single point with independent-particle optics (30 atoms, 144 k-points, 306 bands, k·p interpolation between the k-points, spin-polarised): 3.5 min on 16 vCPUs (AMD EPYC).", "r²SCAN+U single point with independent-particle optics (30 atoms, 144 k-points, 1 k-point for the optics, 58 empty bands, spin-polarised): 4.9 min on 16 vCPUs (Intel Xeon).", "Together these used 2.8 vCPU-hours."]}}